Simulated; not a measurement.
{"formula": "YRh3H6", "space_group": "R32", "property": "optical response and colour of a metal", "method": {"name": "r²SCAN", "program": "dft", "known_error": "In our tests on 21 metals, its reflectance near 633 nm missed the measured one by 4 percentage points in the median, but by 19 to 28 in copper, TiN and AuAl₂, and in an earlier test by 38 in VN."}, "notes": ["The spectrum is that of independent particles, without local fields or spin–orbit coupling. The free electrons' damping isn't calculated, but taken as 0.1 eV. The transitions between bands are smeared by 0.1 eV, and their lifetimes, which would smooth peaks and dips, are left out.", "A reflectance is a flat surface's at normal incidence, and the colour is that of its mirror reflection in daylight. They and ε are means over polarisations. The film is free-standing and has that mean ε, and the sunlight is AM1.5G. The sphere is far smaller than the wavelength, and a value for a range is a mean over photon energy. The dip is the lowest clear local minimum from 390 to 750 nm, and its place is only rough.", "The lowest plasmon is taken as the first energy at which ε₁ rises through zero with an ε₂ under 2, or under 5 if that zero is sharp. The strongest peak of energy loss can lie far higher. Over 8 eV ε₁ often grazes zero, so the plasmon can be many eV wide, and another zero could have counted. Its energy hasn't been tested against measurement."], "values": {"unscreened_plasma_energy_of_free_electrons_eV": 4.72, "polarisation_of_plasmon_and_onset": "none, as they are those of the mean ε", "lowest_plasmon_eV": 14.83, "interband_onset_eV": null, "reflectance_percent": {"450 nm": 26, "550 nm": 49, "633 nm": 49, "650 nm": 49}, "permittivity_at_633_nm": {"ε1": -1.6, "ε2": 13}, "dip_in_reflectance": {"wavelength_nm": 450, "reflectance_percent": 26}, "interband_ε2": {"0.5 eV": 16, "0.75 eV": 17, "1 eV": 21, "1.25 eV": 22, "1.5 eV": 14, "2 eV": 12, "3 eV": 6.4, "5 eV": 7.0}, "plasmonic_quality_−ε1/ε2_at_633_nm": 0.12, "colour_CIELAB": {"L*": 75, "a*": -9, "b*": 22, "C*": 24}, "sunlight_absorbed_by_an_opaque_piece_percent": 48, "daylight_through_a_10_nm_film_percent": 38, "width_of_hyperbolic_range_eV": 0.0, "absorption_of_a_small_sphere_in_water_um2_per_um3": {"400 to 700 nm": 24, "700 to 1350 nm": 8.2}, "mean_interband_ε2_from_800_to_2500_nm": 19}, "structure": {"cell": {"a": 4.925, "c": 12.097}, "sites": [["Y", "3a", 0, 0, 0], ["Rh", "3b", 0, 0, 0.5], ["Rh", "6c", 0, 0, 0.2486], ["H", "9d", 0.5216, 0, 0], ["H", "9e", 0.3738, 0, 0.5]], "relaxed_in": "r²SCAN", "starting_structure": "a calculated one from the Alexandria database"}, "ground_state": {"method": "r²SCAN", "program": "dft", "energy_above_hull_meV_per_atom": 16, "magnetic_order": "none"}, "notes_on_the_results": {"notes": ["The DFT code found the electrons' ground state again for the spectrum, with its own PAW datasets, at the structure that an earlier build had relaxed. The spectrum's ε₁ includes, at each photon energy, the part from the empty bands above those that are summed, and from the atoms' cores where their datasets allow that.", "The mean ε₁ first rises through zero at 2.64 eV, but with an ε₂ of 5.0 that is too damped to count as a plasmon. The lowest zero that is sharp, or has little loss, is the plasmon at 14.83 eV. By axis, the lowest plasmons are: none under 8 eV (a zero at 2.03 eV is too damped) across c and 2.58 eV along c.", "Up to 8 eV, the mean ε₂ of the transitions between bands has local peaks of 25 at 1.1 eV, 9.2 at 3.9 eV and 6.3 at 7.3 eV. It is already over 1 at 0.3 eV, the lowest energy that is looked at, so no onset is given. A clear window, in which it stays under 1 just above the plasmon, is looked for only where the plasmon lies under 5 eV.", "At 633 nm, depending on the polarisation, it reflects 47% across c and 54% along c, a contrast of 7 points.", "Between 0.5 and 5 eV, a small sphere of it in water absorbs with its most prominent peak at 2.56 eV, where its cross-section for each volume is 41 μm² per μm³ and ε is −0.38 + 4.4i for the polarisation that absorbs most. By 5 eV that cross-section has risen further, to 52. The sphere's plasmon needs ε₁ near −3.5 and a small ε₂.", "From 2.03 eV to 2.17 eV, ε₁ is negative for one polarisation and positive for another, and that is the widest of several such stretches. But to count as hyperbolic it has to be larger in size than ε₂ in both, and no such range is 0.05 eV wide. Within that stretch it comes nearest at 2.12 eV, where ε is 0.49 + 13i across c and −3.4 + 10i along c."]}, "run_times": {"this_property": ["r²SCAN single point with independent-particle optics (10 atoms, 9×9×9 k-mesh, 52 empty bands, k·p interpolation between the k-points): 30 s on 16 vCPUs (Intel Xeon)."]}}